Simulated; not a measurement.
{"formula": "ScNbPd6", "space_group": "P4/mmm", "property": "relaxed structure and formation energy", "method": {"name": "r²SCAN", "program": "dft", "known_error": "On alloys and other crystals with few anions or none in our tests, it missed measured formation enthalpies by 0.05 eV per atom and volumes by 1.5% on average. Its competing phases and elements may have used any of our builds. Put on one zero, their energies agreed within 0.13 meV per atom in nine of ten, but about one magnetic run in fifty ended in another state."}, "notes": ["A learned potential took the relaxation's first steps, and DFT finished it. No distortion of lower symmetry was looked for, except any that an order of spins or orbitals brings, so the crystal may be unstable against one.", "The hull is built from a list of measured and predicted phases of these elements, in the same method. Most of those were relaxed by a learned potential and then loosely by DFT, which in a few left the potential's cell as it was.", "In our tests the cohesive energies of 22 transition metals missed by 0.4 eV per atom on average, and a compound carries its elements' errors in proportion.", "The states at the Fermi level are averaged over about 0.1 eV.", "A label such as Pd1 counts that element's sites, in the structure's order.", "The formation energy is relative to hcp Sc (ferromagnetic in r²SCAN, unlike the real metal; the moments lower that metal by about 40 meV per Sc atom), bcc Nb and fcc Pd (ferromagnetic in r²SCAN, unlike the real metal; the moments lower that metal by about 10 meV per Pd atom).", "Our list of phases has no other structure of this formula, so none was compared."], "structure": {"cell": {"a": 3.946, "c": 7.934}, "sites": [["Sc", "1a", 0, 0, 0], ["Nb", "1b", 0, 0, 0.5], ["Pd", "1c", 0.5, 0.5, 0], ["Pd", "1d", 0.5, 0.5, 0.5], ["Pd", "4i", 0, 0.5, 0.2568]], "relaxed_in": "r²SCAN", "before_relaxation": {"source": "a calculated one from the Alexandria database", "space_group": "P4/mmm", "cell": {"a": 3.982, "c": 8.006}, "sites": [["Sc", "1a", 0, 0, 0], ["Nb", "1b", 0, 0, 0.5], ["Pd", "1c", 0.5, 0.5, 0], ["Pd", "1d", 0.5, 0.5, 0.5], ["Pd", "4i", 0, 0.5, 0.2564]]}}, "values": {"formation_energy_eV_per_atom": -0.66, "energy_above_hull_meV_per_atom": 12, "cohesive_energy_eV_per_atom": 5.04, "band_gap_eV": 0.0, "states_at_fermi_level_per_eV_per_atom": 0.25, "unenhanced_sommerfeld_coefficient_mJ_per_K2_per_mol_of_atoms": 0.59, "density_g_per_cm3": 10.44, "volume_Å3_per_atom": 15.44, "magnetic_order": "none", "dimensions_of_bonding": 3, "is_polar": false, "nearest_neighbours_Å": {"Nb–Pd": 2.76, "Pd–Pd": 2.76, "Sc–Pd": 2.79}, "neighbours": {"Sc": "12 Pd (4 at 2.79 and 8 at 2.84 Å) [cuboctahedron]", "Nb": "12 Pd (8 at 2.76 and 4 at 2.79 Å) [cuboctahedron]", "Pd1": "4 Sc at 2.79 Å and 8 Pd at 2.84 Å [cuboctahedron]", "Pd2": "8 Pd at 2.76 Å and 4 Nb at 2.79 Å [cuboctahedron]", "Pd3": "2 Nb at 2.76 Å, 8 Pd (2 at 2.76, 4 at 2.79 and 2 at 2.84 Å) and 2 Sc at 2.84 Å [cuboctahedron]"}, "shortest_distances_of_other_pairs_Å": {"Sc–Sc": 3.95, "Nb–Nb": 3.95, "Sc–Nb": 3.97}, "lowest_mixture_of_other_formulas": [{"formula": "Sc2NbPd9", "space_group": "P4/mmm", "share_of_atoms": 0.75, "formation_energy_eV_per_atom": -0.749, "structure_is_from": "Alexandria"}, {"formula": "NbPd3", "space_group": "Pmmn", "share_of_atoms": 0.25, "formation_energy_eV_per_atom": -0.442, "structure_is_from": "the Materials Project"}], "energy_above_that_mixture_meV_per_atom": 12}, "notes_on_the_results": {"notes": ["No lower state came from starting with parallel or opposed spins. The first, coarse run had moments, which died in the relaxation.", "Its electrons could fill whole bands, but these overlap the next by at least 0.73 eV."]}, "run_times": {"relaxation_and_ground_state": ["The learned potential PET-MAD, first guess at the structure, which DFT may not use (8 atoms): 10 s on 4 vCPUs (Intel Xeon).", "r²SCAN single point, 10 runs: from 8 s (8 atoms, 294 k-points, light settings) to 43 s (16 atoms, 147 k-points, spin-polarised, light settings) on 4 vCPUs (AMD EPYC), summing to 2.9 min.", "r²SCAN single point, 2 runs (16 atoms, spin-polarised, light settings): 14 s (196 k-points) and 26 s (150 k-points) on 16 vCPUs (AMD EPYC).", "r²SCAN relaxation, 2 runs (8 atoms, 294 k-points, spin-polarised, 4 steps): 9 to 13 s each on 16 vCPUs (AMD EPYC).", "r²SCAN single point with band energies, 3 runs (8 atoms, 384 k-points): from 11 s (bands at 10 k-points) to 19 s (bands at 178 k-points) on 4 vCPUs (AMD EPYC), summing to 42 s.", "r²SCAN single point with band energies (8 atoms, 384 k-points, bands at 514 k-points): 13 s on 16 vCPUs (AMD EPYC).", "Together these used 35 vCPU-minutes."]}}